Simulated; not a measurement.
{"material": "amorphous Ge₂₉Sb₂₀Se₅₁", "family": "selector and phase-change alloys", "design": {"base": "Se", "second": "Sb", "second_percent": 20, "third": "Ge", "third_percent": 29, "fourth": null, "fourth_percent": 0}, "nominal_atomic_percent": {"Ge": 29.0, "Sb": 20.0, "Se": 51.0}, "method": "A learned potential (a NEP) cooled 6 melts of about 100 atoms (starting temperature 1200 K) at 0.7 K/ps, under 0.3 GPa, and another, PET-MAD, annealed them. r²SCAN+rVV10 then relaxed each glass's atoms and volume at 0 K. The melts were cooled under a load, which was chosen to bring six trial glasses near their measured densities. So fast a quench leaves more disorder than a real glass has, and the composition may really crystallise or unmix. VASP then calculated the cells in r²SCAN+rVV10 at one k-point, without spin. A cell counts as relaxed if no force is over 0.15 eV/Å. A learned potential proposes how the ions follow a strain or a field, and directions in which it slides are pinned. That can leave one cell's modulus a fifth too high. The moduli are Voigt's averages, an upper bound. Neighbours are counted within 0.4 Å of the sum of their covalent radii but not across four-membered rings, and their means are over the atoms. The mean bond length averages each kind of bond's median. The formation energy is from the elements' crystals and molecules, whose runs had their own cutoff and k-meshes, with no correction. The electrons' responses are plain r²SCAN's. The spectrum is of independent electrons on a finer mesh, with the empty bands raised by HSE06's shift. Tauc's line is fitted where α is 100,000 to 400,000 per cm. The index is at 1550 nm, from that spectrum alone. The index leaves out the defects' absorption, below the Tauc gap or under 0.25 eV in r²SCAN. A nearly gapless cell's index can be a fifth from the others'.", "check_against_measurements": {"summary": "Against measurements on chalcogenide films and glasses, this method's mean error, and its root-mean-square error in a change, were: density 3% low and 4% (32 cases, and 1 with no value); Young's modulus 14% low and 20% (32 cases); index 7% high and 11% (18 cases); dielectric constant κ 4% high and 24% (8 cases, and 2 with no value); Tauc gap 22% low and 29% (27 cases). Over amorphous materials of all sorts, they were 1% high and 2% for 50 bond lengths, and 1% high and 13% for 53 coordination numbers. Between like materials the Tauc gap did no better than predicting no change. There were too few cases to judge dielectric constant κ. No formation energy or thermal conductivity was compared.", "properties": {"density": {"bar": "met", "least_change_taken_as_resolved": "10%"}, "Young's modulus": {"bar": "missed, with an error in a change of 20%, against a bar of 13% and 44% for predicting no change", "least_change_taken_as_resolved": "22%"}, "refractive index": {"bar": "missed, with an error in a change of 11%, against a bar of 3.5% and 22% for predicting no change", "least_change_taken_as_resolved": "13%"}, "mean bond length": {"bar": "missed, with an error in a change of 2.7% among films, against a bar of 2% and 22% for predicting no change", "least_change_taken_as_resolved": "4%"}, "mean coordination number": {"bar": "missed, with an error in a change of 13% (15% among films), against a bar of 10% and 69% for predicting no change", "least_change_taken_as_resolved": "17%"}}, "failed": {"Tauc gap, between like materials": "an error in a change of 29%, against a bar of 9% and 24% for predicting no change"}}, "remarks": ["Tauc's line is fitted to the cells' mean r²SCAN spectrum of independent electrons, raised by that much, where α is 100,000 to 400,000 cm⁻¹."], "density_g_per_cm3": {"mean": 4.904, "standard_error": 0.027, "cells": 6}, "youngs_modulus_gpa": {"mean": 24.956, "standard_error": 1.047, "cells": 6}, "refractive_index": {"mean": 3.569, "standard_error": 0.145, "cells": 4}, "static_dielectric_constant": {"mean": 18.002, "standard_error": 0.501, "cells": 3}, "tauc_gap_ev": {"mean": 0.821, "standard_error": 0.107, "cells": 4}, "mean_coordination": {"mean": 2.807, "standard_error": 0.017, "cells": 6}, "mean_bond_length_angstrom": {"mean": 2.53, "standard_error": 0.002, "cells": 6}, "formation_energy_ev_per_atom": {"mean": -0.127, "standard_error": 0.004, "cells": 6}, "reuss_lower_bound_on_youngs_modulus_gpa": 23.374, "neighbours": {"Ge": {"Ge": {"number": 0.621, "median_distance_angstrom": 2.512}, "Sb": {"number": 0.46, "median_distance_angstrom": 2.713}, "Se": {"number": 2.644, "median_distance_angstrom": 2.417}}, "Sb": {"Ge": {"number": 0.667, "median_distance_angstrom": 2.713}, "Sb": {"number": 0.683, "median_distance_angstrom": 2.906}, "Se": {"number": 1.725, "median_distance_angstrom": 2.642}}, "Se": {"Ge": {"number": 1.503, "median_distance_angstrom": 2.417}, "Sb": {"number": 0.676, "median_distance_angstrom": 2.642}}}, "spectrum": {"note": "Near and below the gap it includes the defect states that so fast a quench leaves.", "photon_energy_ev": [0.3, 0.8, 1.3, 1.8, 2.3, 2.8, 3.3, 3.8], "epsilon_2": [0.0, 1.276, 3.223, 5.526, 7.579, 9.257, 10.663, 11.529]}, "notes_on_the_results": {"remarks": ["Cell 3 gave no response to a field. Its ε∞ was very uneven or far too large, as a level in the gap can make it, and is left out.", "HSE06's highest filled and lowest empty levels at Γ, which may be a defect's, lie 0.99, 0.91, 0.69, 0.97 eV apart in the cells. It puts the six levels on each side of the gap 0.35 eV further apart, on average, than r²SCAN does.", "The cells' own indices are 3.411, 3.355, 3.967, 3.511, and those cells' mean density is 4.894 g/cm³."]}, "run_times": ["melt and quench on a learned NEP in LAMMPS, and an anneal on PET-MAD-S 1.6, 6 runs (100 atoms): 732 to 831 s each on 4 vCPUs (Intel Xeon).", "r²SCAN+rVV10 relaxation in VASP, 6 runs (100 atoms): 539 to 1,952 s each on 16 vCPUs (AMD EPYC, Intel Xeon).", "r²SCAN response to a field in VASP, 4 runs (100 atoms): 1,184 to 2,328 s each on 16 vCPUs (AMD EPYC, Intel Xeon).", "r²SCAN+rVV10 force constants in VASP, 4 runs (100 atoms): 386 to 722 s each on 16 vCPUs (AMD EPYC, Intel Xeon).", "r²SCAN+rVV10 elastic constants in VASP, 6 runs (100 atoms): 698 to 1,318 s each on 16 vCPUs (AMD EPYC, Intel Xeon).", "HSE06 levels in VASP, 4 runs (100 atoms): 155 to 222 s each on 16 vCPUs (AMD EPYC, Intel Xeon).", "r²SCAN optical spectrum in VASP, 4 runs (100 atoms): 386 to 682 s each on 16 vCPUs (AMD EPYC, Intel Xeon)."]}